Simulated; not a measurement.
{"material": "amorphous Al₃₉Hf₃₇Zr₂₄ oxide", "nominal_atomic_percent": {"Al": 13.9, "Hf": 13.19, "O": 64.35, "Zr": 8.56}, "how_its_cells_were_made": "The learned potential PET-MAD-S 1.6 cooled 6 melts of about 100 atoms (starting temperature 4200 to 4500 K) at 92 to 98 K/ps, with its pressure corrected to DFT's, to 45% of their starting temperature, and then to 300 K in a few ps. VASP, in r²SCAN+rVV10 without spin, then relaxed each glass's atoms and volume at 0 K. Springs kept the hot anions from pairing. So fast a quench leaves more disorder than a real glass has, and the composition may really crystallise or unmix.", "cell": "Number 4 of 6. One cell's values scatter about the glass's.", "atoms_in_the_cell": {"Al": 14, "Hf": 14, "O": 65, "Zr": 8}, "structure": {"method": "A learned potential's quench, last relaxed in r²SCAN+rVV10 by our DFT code.", "cubic_cell_side_angstrom": 10.654, "positions_angstrom": {"Al": [[6.1, 5.92, 9.95], [1.37, 10.26, 2.22], [3.64, 9.58, 3.51], [10.22, 2.51, 8.04], [5.03, 1.78, 4.08], [4.1, 3.61, 6.35], [1.46, 9.48, 7.35], [9.61, 1.7, 1.86], [0.18, 3.98, 3.31], [7.26, 0.45, 3.72], [6.82, 3.24, 5.23], [3.59, 7.01, 8.11], [1.36, 4.91, 9.09], [10.08, 7.95, 6.55]], "Hf": [[4.22, 9.97, 6.35], [3.64, 7.81, 0.91], [0.74, 7.43, 2.94], [8.25, 10.23, 7.24], [6.55, 2.8, 8.64], [4.58, 0.97, 1.02], [6.48, 7.62, 2.93], [8.43, 9.37, 0.93], [9.89, 10.0, 4.31], [0.75, 7.77, 10.07], [10.53, 0.45, 9.99], [9.06, 5.35, 8.28], [5.76, 10.28, 9.17], [1.24, 5.17, 6.18]], "O": [[0.65, 2.3, 9.53], [1.99, 4.48, 10.62], [8.14, 10.3, 5.28], [3.1, 0.27, 2.29], [1.88, 9.09, 3.55], [5.64, 3.55, 3.91], [3.13, 3.22, 7.73], [5.36, 7.1, 8.81], [3.1, 8.61, 7.42], [2.35, 0.15, 6.37], [0.21, 4.2, 7.85], [3.11, 4.75, 5.43], [4.56, 6.53, 6.51], [4.57, 9.72, 0.05], [6.59, 1.54, 4.98], [4.05, 8.45, 4.92], [3.68, 2.31, 5.16], [5.88, 1.11, 2.58], [10.53, 6.87, 1.14], [5.83, 3.42, 6.74], [9.85, 3.45, 1.9], [7.94, 5.9, 9.88], [1.79, 8.86, 0.96], [5.87, 1.45, 10.13], [9.99, 9.17, 10.29], [2.3, 5.75, 7.84], [7.2, 4.22, 1.13], [5.23, 6.33, 0.82], [4.52, 0.09, 4.5], [6.99, 7.4, 4.91], [0.63, 1.06, 1.28], [6.96, 0.93, 7.89], [4.75, 8.65, 2.43], [8.33, 4.02, 5.05], [7.4, 9.52, 2.82], [2.64, 6.76, 2.43], [8.54, 3.35, 8.42], [1.51, 6.66, 4.87], [1.69, 3.16, 2.93], [4.13, 3.01, 1.56], [10.03, 6.14, 6.48], [7.61, 5.82, 3.03], [7.57, 5.71, 6.95], [8.9, 1.03, 3.3], [10.17, 5.62, 3.32], [10.27, 9.35, 2.38], [8.47, 8.21, 7.32], [7.78, 7.5, 1.32], [9.52, 0.82, 8.29], [2.79, 7.27, 9.8], [0.47, 3.67, 5.04], [1.42, 10.34, 8.92], [0.57, 8.03, 7.95], [4.29, 0.56, 8.01], [0.76, 0.65, 3.9], [9.82, 7.92, 4.63], [0.8, 1.92, 6.9], [10.62, 5.98, 9.48], [5.09, 6.07, 3.37], [3.04, 1.53, 10.38], [5.67, 4.32, 9.43], [7.42, 9.49, 9.87], [10.54, 9.72, 6.3], [8.85, 0.77, 0.58], [6.04, 9.34, 7.23]], "Zr": [[8.56, 5.96, 4.86], [2.06, 2.85, 0.96], [5.51, 4.47, 2.08], [1.67, 1.9, 5.08], [2.49, 1.47, 8.36], [8.74, 5.58, 1.36], [3.57, 6.55, 4.55], [6.38, 7.29, 6.91]]}}, "density": {"method": "The volume that VASP's r²SCAN+rVV10 gave after the learned potential's quench.", "known_error": "It was 4% from the measured density (root mean square) in 45 oxide glasses and dense films.", "g_per_cm3": 6.38}, "thermal_conductivity": {"method": "Calculated by the harmonic theory of Allen and Feldman, in r²SCAN+rVV10 without spin, by our plane-wave PAW DFT code. That relaxed the cell's atoms again at its volume, to 0.003 eV/Å, and found its force constants by perturbation theory, at 500 eV and Γ. They were interpolated to 4×4×4 wavevectors, with the long-ranged forces of the Born charges. A mode's diffusivity sums its couplings to the others by the heat flux, and we gave that sum's delta function a Gaussian's standard deviation of 1.3 meV, which is four spacings of the lower half of the modes. The modes have Bose–Einstein statistics, and the structure is frozen at every temperature. Anharmonicity, the long free paths of sound waves, any electrons' heat and a film's interfaces are left out.", "known_error": "It usually reads low, and it failed its check on films. For about 55 bulk oxide glasses at room temperature, it gave a median 0.8 of the measured value, and 0.65 to 1.1 for eight in ten. About a quarter of those were measured as diffusivities, which we multiplied by our own heat capacities. For 19 oxide and nitride films the median was 0.8 too, but that range was 0.5 to 1.6, and it predicted the changes between one laboratory's films no better than assuming none. In–Zn and In–Ga–Zn oxides read 0.45 to 0.75, and no oxide of Hf or Zr could be checked. Other temperatures are nearly unchecked, and the cold values can be much lower still, as Si₃N₄'s was at 100 K.", "at_300_k_w_per_m_k": 0.876, "along_x_y_and_z_at_300_k_w_per_m_k": [0.877, 0.856, 0.895], "by_temperature_w_per_m_k": {"100 K": 0.395, "150 K": 0.566, "200 K": 0.701, "250 K": 0.802, "300 K": 0.876, "400 K": 0.971, "500 K": 1.03, "600 K": 1.06}}, "dielectric_response": {"method": "Perturbation theory in r²SCAN+rVV10 by our DFT code, on a shifted 2×2×2 mesh, with the ions' part from the harmonic modes at Γ. One soft mode can dominate that part in a cell.", "known_error": "These weren't themselves checked against measurements. In 356 oxide cells both constants were a median 2% above those of a method in VASP, whose static constant erred by about 25% against measured oxides. That one was 1.6 to 1.8 times too high for five of nine films with much La or Zr, and only 0.4 to 0.6 of the four highest measured constants, those of Nb₂O₅, SrTa₂O₆, LaLuO₃ and a bismuth borate.", "electronic_dielectric_constant": 3.88, "static_dielectric_constant": 16.8, "mean_born_charges_e": {"Al": 2.97, "Hf": 4.89, "O": -2.3, "Zr": 4.91}}, "run_times": ["r²SCAN+rVV10 relaxation, perturbation theory with a field and Allen–Feldman sums in our DFT code (101 atoms): 582 s on 16 vCPUs (AMD EPYC)."]}